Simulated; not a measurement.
{"material": "amorphous Si₃N₄", "defect": "interstitial Cu", "method": "These results are calculated by density functional theory, in the hybrid HSE06 unless a key names another functional. The film is modelled by 6 periodic cells, with no surface, which were chosen from 32 for a low energy, a wide gap and few dangling bonds. First learned NEP potentials quenched them from the melt at about 20 K/ps and a chosen density, with springs against gas molecules, and the learned PET-MAD-S 1.6 annealed those. r²SCAN then aged each by keeping whichever of over 100 local disturbances lowered it, and r²SCAN+rVV10 relaxed it to zero stress. Plain r²SCAN then relaxed its atoms once more. Each site is a random hollow of a cell. The film only relaxes about the defect, and isn't melted or annealed with it, so an impurity that was there during growth may be bonded otherwise. The search can move the defect by a bond or more, and to another place at each charge. Our plane-wave PAW DFT code relaxed each charge at fixed volume and spin, first in r²SCAN (500 eV) from distorted starts and from the neighbouring charges' structures, and then in HSE06 (450 eV) from the best of those, and at some sites also from the bond that two holes make in the cell with nothing added, at Γ. Spin–orbit coupling and zero-point motion are left out. Charged cells have Kumagai and Oba's correction, and vertical levels that of Gake et al., both in our own code, with the film's dielectric constants from perturbation theory in r²SCAN, at Γ in one to three of its cells. A carrier that is trapped away from the defect gets a point charge of its own, even in a neutral cell. Where such a neutral has one pair and no spin, the defect's point charge is shifted by the dipole of the ions' moves. With a distant carrier the correction is rough, and can be off by more than the error stated below.", "known_error": "In our tests, mostly on vacancies, H and main-group guests in oxides and nitrides, a site's thermodynamic level in HSE06 moved by 0.05 eV in VASP at the same structures (root mean square), by 0.2 in a cell four times as large, and by 0.2 with 60% more starts, which moved a mean of six sites by 0.1. Most hardly moved, and a few by 1 eV or more. Those starts moved HSE06's vertical levels by 0.4 eV, and formation energies in both HSE06 and r²SCAN by 0.2, apart from two sites in Si₃N₄. Where we compared them, HSE06's gaps of such cells lay from about 1.5 eV under measured ones (SiO₂ and AlN) to about 1 over (Nb₂O₅), so whether a level near an edge is in a real film's gap isn't settled.", "check_against_measurements": "We found no measured level of an identified defect in an amorphous nitride. In HSE06, eleven vertical levels in amorphous oxides were 0.9 eV from measured absorption, photoemission and detrapping energies (root mean square), which misses our bar of 0.6, though an absorption also has the attraction that these leave out. The error in a change was 1.2 eV, against 2.1 for predicting none. HSE06's thermodynamic levels in two silicate glasses failed against redox potentials in melts: under 80% of pairs were in order, and changes were worse than predicting none. A melt compensates each charge and these cells don't, and the errors follow the defect's charge, by about 1 eV for each unit.", "definitions": "A level is the Fermi level at which two relaxed charges are equal in energy, whatever barrier lies between them. A vertical level keeps the atoms of its first charge, and has no attraction between electron and hole. Each method's edges are its own highest filled and lowest empty levels of the same cell with nothing added. They can be tail states, and they and the film's own traps can lie on the miscoordinated atoms that a fast quench leaves. U is the level at which a charge gains an electron less that at which it loses one. It is given only at sites where every carrier is on or beside the defect, and the spin on the Cu changes in both steps with no bond between anions made or broken, so its mean needn't be the difference of the mean levels. A carrier counts as spread if under about half of it lies in a sphere of 15 atoms' volume. So small a cell can't hold a shallow, hydrogen-like state. A state with no unpaired electron is spin-restricted. Each method has its own state of each charge, which is the lowest that it found before any correction, except that one with a spread carrier has to be 0.7 eV lower to count, and one with a carrier trapped elsewhere 0.5 eV. Charges that weren't tried can be lower, as the film itself can trap further carriers. A bond is any contact within 0.45 Å of the covalent radii's sum that no third atom bridges at over 80°. But two cations, or two anions, that have two N or O neighbours in common count as bonded only if they share a filled orbital near the gap. Formation energies have the Fermi level at the method's own valence edge, and exchange atoms with fcc Cu. They leave out what the glass itself gained, where undoing the defect shows a gain. If the Cu held all the change, its formal valence would be the charge. An atom's spin or share is that in its Voronoi cell. Where a state lists contacts between the film's cations, two that have an N or O neighbour in common appear only if they share a filled orbital near the gap. A real bond can be missing from that list.", "charges_tried": ["+3", "+2", "+1", "0", "−1"], "site": "5 of 6", "place_angstrom": [3.88, 5.51, 7.08], "the_host_cells_atoms_by_number_of_bonds_in_r2scan": {"N": {"3": 62, "4": 2}, "Si": {"4": 46, "5": 2}}, "structure_before_relaxing_made_from_the_r2scan_host": {"lattice_angstrom": [[10.525, -0.231, 0.111], [-0.231, 10.888, -0.115], [0.111, -0.115, 10.634]], "positions_angstrom": {"N1": [6.14, 2.13, 5.63], "N2": [4.15, 8.65, 9.41], "N3": [0.0, 9.87, 6.11], "N4": [9.1, 1.1, 1.69], "N5": [2.66, 4.14, 2.03], "N6": [0.7, 3.73, 5.88], "N7": [0.6, 5.98, 2.21], "N8": [2.1, 9.37, 7.78], "N9": [10.3, 8.04, 4.06], "N10": [5.44, 8.87, 4.57], "N11": [0.12, 5.37, 7.87], "N12": [2.52, 6.54, 8.42], "N13": [10.25, 6.74, 10.46], "N14": [2.95, 8.1, 3.12], "N15": [2.86, 10.4, 5.28], "N16": [4.92, 2.4, 8.09], "N17": [0.61, 7.28, 6.35], "N18": [9.26, -0.08, 9.71], "N19": [9.66, 2.34, 9.97], "N20": [4.09, 3.38, 10.2], "N21": [3.01, 10.22, 1.38], "N22": [3.93, 6.18, 0.25], "N23": [1.98, 7.76, 0.43], "N24": [7.97, 9.68, 3.12], "N25": [8.22, 8.2, 5.68], "N26": [0.35, 0.19, 3.72], "N27": [6.12, 10.61, 1.55], "N28": [1.26, 1.12, 6.49], "N29": [5.15, 4.62, 6.05], "N30": [10.47, 2.83, 3.38], "N31": [7.03, 5.16, 3.85], "N32": [1.1, 1.26, 0.99], "N33": [8.49, 5.02, 9.68], "N34": [3.44, 2.35, 5.84], "N35": [2.41, 1.85, 3.49], "N36": [1.78, 5.57, 4.56], "N37": [8.13, 8.81, 0.47], "N38": [6.83, 9.54, 8.66], "N39": [6.42, 5.4, 0.99], "N40": [5.69, 7.95, 1.97], "N41": [5.95, 7.3, 7.39], "N42": [8.55, 3.98, 1.61], "N43": [3.24, 7.78, 5.89], "N44": [8.38, 3.35, 5.62], "N45": [6.32, 7.19, 10.03], "N46": [8.67, 6.76, 2.26], "N47": [4.72, 10.14, 7.23], "N48": [7.15, 2.58, 10.06], "N49": [4.84, 0.74, 3.73], "N50": [4.03, 1.66, 1.36], "N51": [7.44, 1.88, 3.26], "N52": [3.21, 0.65, 9.47], "N53": [7.64, 5.71, 6.67], "N54": [7.04, 10.66, 5.75], "N55": [5.97, 4.81, 8.76], "N56": [2.23, 3.36, 8.13], "N57": [9.67, 5.49, 4.77], "N58": [7.55, 1.21, 7.78], "N59": [4.93, 3.42, 3.47], "N60": [4.44, 6.27, 3.86], "N61": [1.66, 4.91, 10.36], "N62": [8.75, 7.65, 8.43], "N63": [0.15, 9.09, 1.59], "N64": [9.34, 1.27, 5.51], "Si65": [6.0, 5.54, 7.22], "Si66": [1.6, 10.38, 6.49], "Si67": [8.34, 9.19, 9.41], "Si68": [9.95, 9.41, 3.14], "Si69": [3.11, 4.68, 0.42], "Si70": [2.07, 8.8, 1.75], "Si71": [3.39, 1.04, 4.69], "Si72": [2.76, 0.76, 0.57], "Si73": [5.68, 3.25, 9.38], "Si74": [6.94, 5.61, 9.91], "Si75": [6.44, 10.62, 7.35], "Si76": [1.4, 4.75, 3.05], "Si77": [4.68, 0.23, 2.08], "Si78": [8.56, 3.54, 10.53], "Si79": [7.62, 5.35, 2.2], "Si80": [7.73, 0.42, 2.46], "Si81": [8.31, 1.43, 9.26], "Si82": [0.03, 0.45, 5.46], "Si83": [3.52, 10.02, 8.53], "Si84": [10.05, 1.04, 0.24], "Si85": [0.92, 6.4, 0.55], "Si86": [4.72, 7.88, 3.34], "Si87": [3.43, 2.38, 8.95], "Si88": [5.4, 6.75, 0.8], "Si89": [5.9, 2.08, 3.99], "Si90": [7.67, 7.37, 7.05], "Si91": [4.92, 2.91, 6.47], "Si92": [7.75, 1.63, 6.09], "Si93": [7.14, 9.31, 4.81], "Si94": [3.21, 7.25, 9.87], "Si95": [9.61, 6.15, 8.97], "Si96": [9.91, 2.84, 5.18], "Si97": [3.59, 2.8, 2.58], "Si98": [9.41, 7.81, 1.01], "Si99": [4.15, 9.3, 5.74], "Si100": [8.1, 4.95, 5.23], "Si101": [0.47, 5.53, 5.91], "Si102": [5.34, 4.91, 4.3], "Si103": [8.87, 2.61, 2.54], "Si104": [2.08, 7.7, 7.17], "Si105": [0.91, 1.52, 2.78], "Si106": [9.96, 6.51, 3.39], "Si107": [2.89, 6.87, 4.43], "Si108": [6.92, 9.07, 1.65], "Si109": [1.61, 4.97, 8.63], "Si110": [10.02, 8.13, 5.72], "Si111": [5.72, 8.21, 8.82], "Si112": [1.89, 2.71, 6.55], "Cu113": [3.88, 5.51, 7.08]}}, "gap_in_hse06_ev": 4.1, "gap_in_r2scan_ev": 3.12, "levels": [{"charges": "+3/+2", "above_valence_edge_in_hse06_ev": null, "below_conduction_edge_in_hse06_ev": null, "notes_on_hse06": ["Here there is no value, as our model of point charges can't reliably place the carriers of charge +3."]}, {"charges": "+2/+1", "above_valence_edge_in_hse06_ev": -0.04, "below_conduction_edge_in_hse06_ev": 4.14, "above_valence_edge_in_r2scan_ev": -0.92, "notes_on_hse06": ["Here it lies below the valence edge, so charge +2 is at best metastable.", "Here a carrier lies mainly on the film's atoms beyond the defect's first neighbours at charge +2, in a trap that the film has anyway or that the defect made."]}, {"charges": "+1/0", "above_valence_edge_in_hse06_ev": 2.88, "below_conduction_edge_in_hse06_ev": 1.22, "above_valence_edge_in_r2scan_ev": 2.16}, {"charges": "0/−1", "above_valence_edge_in_hse06_ev": 2.68, "below_conduction_edge_in_hse06_ev": 1.43, "above_valence_edge_in_r2scan_ev": 1.97}, {"charges": "+3/+1", "above_valence_edge_in_hse06_ev": null, "below_conduction_edge_in_hse06_ev": null, "notes_on_hse06": ["Here there is no value, as our model of point charges can't reliably place the carriers of charge +3."]}, {"charges": "+1/−1", "above_valence_edge_in_hse06_ev": 2.78, "below_conduction_edge_in_hse06_ev": 1.32, "above_valence_edge_in_r2scan_ev": 2.07}], "vertical_levels": [{"from_charge": "0", "to_charge": "+1", "above_valence_edge_in_hse06_ev": 1.58, "below_conduction_edge_in_hse06_ev": 2.52}, {"from_charge": "0", "to_charge": "−1", "above_valence_edge_in_hse06_ev": 3.75, "below_conduction_edge_in_hse06_ev": 0.36}, {"from_charge": "−1", "to_charge": "0", "above_valence_edge_in_hse06_ev": 1.6, "below_conduction_edge_in_hse06_ev": 2.51}], "u_by_charge_in_hse06_ev": {"0": -0.21}, "states_in_hse06": [{"charge": "+3", "unpaired_electrons": 0, "carriers": "some trapped elsewhere in the film", "lowest_of_the_charges_tried_at_fermi_levels": "unknown, as one charge has no reliable energy", "bonds_of_the_added_Cu": "N at 1.97, N at 1.98, N at 2.45 Å", "new_bonds_between_anions": ["N54–N64 at 1.46 Å"], "trapped_pairs": [{"what": "two holes, in a new bond", "mainly_on": [{"atom": "N54", "from_the_added_atom_angstrom": 6.1, "bonds": "N at 1.46, Si at 1.70, Si at 1.76 Å"}, {"atom": "N64", "from_the_added_atom_angstrom": 7.2, "bonds": "N at 1.46, Si at 1.71, Si at 1.72 Å"}]}], "other_minima": [{"uncorrected_energy_over_this_in_hse06_ev": 0.91, "unpaired_electrons": 2}], "unpaired_electrons_tried_in_either_method": [0, 2], "starts": {"HSE06": 3, "r²SCAN": 22}, "largest_force_ev_per_angstrom": 0.033, "relaxed_positions_of_atoms_that_moved_over_0.15_angstrom": {"N5": [2.82, 4.27, 2.02], "N6": [0.86, 3.88, 5.8], "N7": [0.73, 6.08, 2.18], "N8": [2.05, 9.51, 7.75], "N25": [8.2, 8.03, 5.6], "N26": [0.18, 0.21, 3.76], "N28": [0.98, 1.22, 6.37], "N30": [10.29, 2.64, 3.37], "N36": [1.86, 5.78, 4.6], "N44": [8.62, 3.27, 5.61], "N54": [7.26, 10.49, 5.79], "N57": [9.76, 5.3, 4.72], "N64": [8.53, 0.56, 5.56], "Si66": [1.44, 10.49, 6.44], "Si76": [1.88, 5.21, 3.01], "Si82": [-0.31, 0.45, 5.45], "Si92": [7.75, 1.94, 6.2], "Si93": [7.16, 9.17, 4.74], "Si96": [10.13, 3.45, 4.84], "Si101": [0.55, 5.62, 6.03], "Si104": [2.02, 7.85, 7.19], "Si107": [2.95, 7.07, 4.5], "Cu113": [3.65, 5.71, 7.0]}}, {"charge": "+2", "unpaired_electrons": 1, "carriers": "some trapped elsewhere in the film", "lowest_of_the_charges_tried_at_fermi_levels": "unknown, as one charge has no reliable energy", "formation_energy_in_r2scan_ev": 1.31, "correction_included_in_hse06_ev": 1.17, "bonds_of_the_added_Cu": "N at 1.99, N at 2.01, N at 2.34 Å", "atoms_with_most_spin": [{"atom": "N54", "spin": 0.72, "from_the_added_atom_angstrom": 6.0, "bonds": "Si at 1.72, Si at 1.76, Si at 2.09 Å"}], "other_minima": [{"uncorrected_energy_over_this_in_hse06_ev": 0.59, "unpaired_electrons": 1, "carriers": "on or beside the defect"}, {"uncorrected_energy_over_this_in_hse06_ev": 0.89, "unpaired_electrons": 1}], "unpaired_electrons_tried_in_either_method": [1], "starts": {"HSE06": 3, "r²SCAN": 15}, "largest_force_ev_per_angstrom": 0.033, "relaxed_positions_of_atoms_that_moved_over_0.15_angstrom": {"Cu113": [3.7, 5.72, 6.92]}}, {"charge": "+1", "unpaired_electrons": 0, "carriers": "on or beside the defect", "lowest_of_the_charges_tried_at_fermi_levels": "unknown, as one charge has no reliable energy", "formation_energy_in_r2scan_ev": 0.39, "correction_included_in_hse06_ev": 0.41, "bonds_of_the_added_Cu": "N at 1.98, N at 2.01, N at 2.30 Å", "other_minima": [{"uncorrected_energy_over_this_in_hse06_ev": 0.3, "unpaired_electrons": 0}], "unpaired_electrons_tried_in_either_method": [0, 2], "starts": {"HSE06": 2, "r²SCAN": 14}, "largest_force_ev_per_angstrom": 0.027, "relaxed_positions_of_atoms_that_moved_over_0.15_angstrom": {"Cu113": [3.7, 5.76, 6.91]}}, {"charge": "0", "unpaired_electrons": 1, "carriers": "on or beside the defect", "lowest_of_the_charges_tried_at_fermi_levels": "unknown, as one charge has no reliable energy", "formation_energy_in_r2scan_ev": 2.54, "bonds_of_the_added_Cu": "N at 2.03, N at 2.30, Si at 2.55, Si at 2.75, Si at 2.76 Å", "atoms_with_most_spin": [{"atom": "Cu113", "spin": 0.24}, {"atom": "Si101", "spin": 0.16, "from_the_added_atom_angstrom": 2.8, "bonds": "N at 1.82, N at 1.82, N at 1.92, N at 1.94, N at 1.97, Cu at 2.76 Å"}], "unpaired_electrons_tried_in_either_method": [1], "starts": {"HSE06": 1, "r²SCAN": 13}, "largest_force_ev_per_angstrom": 0.016, "relaxed_positions_of_atoms_that_moved_over_0.15_angstrom": {"Si101": [0.6, 5.51, 5.99], "Cu113": [3.28, 5.36, 6.64]}}, {"charge": "−1", "unpaired_electrons": 0, "carriers": "on or beside the defect", "lowest_of_the_charges_tried_at_fermi_levels": "unknown, as one charge has no reliable energy", "formation_energy_in_r2scan_ev": 4.52, "correction_included_in_hse06_ev": -0.01, "bonds_of_the_added_Cu": "N at 2.02, Si at 2.42, Si at 2.47, Si at 2.74, Si at 2.82, Si at 2.82 Å", "unpaired_electrons_tried_in_either_method": [0], "starts": {"HSE06": 1, "r²SCAN": 14}, "largest_force_ev_per_angstrom": 0.032, "relaxed_positions_of_atoms_that_moved_over_0.15_angstrom": {"N12": [2.52, 6.71, 8.51], "N56": [2.14, 3.18, 8.23], "Si101": [0.76, 5.47, 6.1], "Si109": [1.7, 5.04, 8.43], "Cu113": [3.17, 5.18, 6.52]}}]}